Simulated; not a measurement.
{"formula": "SnTe", "space_group": "Pnma", "property": "point defect", "of": {"defect": "I on Te's site"}, "method": {"name": "r²SCAN+rVV10 supercell at one k-point, searched from several starting structures in PBEsol, corrected for its size, and set against HSE06's band edges", "program": "VASP 6.6.1, with our DFT code for the band edges and the permittivity, and pydefect 0.10.1 for the correction", "known_error": "Twenty donors' levels were 0.15 eV from measured ones on average, but the seven deeper than 0.1 eV were 0.4 off and the worst 1.4; formation energies were 0.5 eV off for Schottky and Frenkel pairs, nearly all in halides, and a like calculation of neutral oxygen vacancies was 0.8 eV off."}, "notes": ["Charges from +1 to −1 were calculated, in a supercell of 48 atoms whose images lie 9.5 Å apart. There, at one mean-value k-point, away from Γ, VASP relaxed eleven defect structures with PBEsol, and then, with r²SCAN+rVV10, the best at each charge that the defect held. A relaxation stops, often at its first step in the second functional, once it is predicted to gain under 4 meV more in the first or 8 meV in the second, and that gain is counted. One that runs out of steps may have up to 50 meV left. The size correction (after Kumagai and Oba) uses a static permittivity of 26 to 54 by axis.", "I₂ is taken as no richer than at 1000 K and 1 bar, and all else is at 0 K.", "Only the nearest neighbours are listed, so longer bonds may be left out."], "caution": "Some of these results are doubtful; see the notes after them.", "structure": {"cell": {"a": 12.256, "b": 4.429, "c": 4.748}, "sites": [["Sn", "4c", 0.12, 0.25, 0.0922], ["Te", "4c", 0.358, 0.25, 0.0112]], "relaxed_in": "r²SCAN+rVV10", "starting_structure": "a calculated one from the Open Quantum Materials Database"}, "values": {"host_band_gap_eV": 0.47, "stable_charges": [1, 0], "transition_levels": [{"charges": "+1/0", "above_valence_band_eV": 0.46, "below_conduction_band_eV": 0.0, "kind": "shallow donor"}], "formation_energy_with_fermi_level_at_valence_band_top_eV": {"+1": 0.34, "0": 0.81}, "formation_energy_with_fermi_level_in_mid_gap_eV": 0.57, "growth_for_these_energies": {"favours_the_defect": "most", "chemical_potentials_from_elements_at_0_K_eV": {"I": -1.06, "Te": -0.54}, "in_equilibrium_with": ["I₂ gas at 1000 K and 1 bar", "elemental Sn"]}}, "ground_state": {"method": "r²SCAN+rVV10", "program": "our DFT code", "energy_above_hull_meV_per_atom": 13, "magnetic_order": "none"}, "notes_on_the_results": {"notes": ["Aligned by the mean electrostatic potential, HSE06's valence-band top lies 0.11 eV below r²SCAN+rVV10's, and its conduction-band bottom 0.08 eV above r²SCAN+rVV10's, whose gap is 0.27 eV with the supercell's settings. These values leave out spin–orbit coupling, which narrows the ground state's gap by 0.08 eV. Unless it is said below, a deep level stays put while those edges move, so its depth changes by that edge's shift.", "The level (+1/0) is shallow: no deeper state of its electron was found by a search that began in PBEsol, and a hydrogen-like model with a calculated band mass of 0.19 free-electron masses binds it by under 0.01 eV.", "At a charge of +1, it has 5 Sn at 3.19 to 3.68 Å, where Te had 5 Sn at 2.94 to 3.55 Å.", "At a charge of −1 the extra electrons spread widely from each of the search's usual starting structures that settled in PBEsol, whose conduction band lies too low. So four distorted starting structures were relaxed again at a k-point where that band lies 0.57 eV higher. None gave a settled structure with those electrons localised in the gap. A DX centre isn't ruled out.", "With the Fermi level at the valence-band top, the formation energy is 2.30 eV at a charge of −1. By these runs that charge is never stable, and in a larger cell the defect may not keep it.", "The remaining notes are on the crystal's structure and ground state.", "The crystal lies 13 meV per atom above another structure of this formula, a measured one (COD 4031692) in space group Fm-3m.", "In r²SCAN+rVV10, a gap as narrow as this crystal's is often half the real one, or less."]}, "run_times": {"this_property": ["Our DFT code, r²SCAN single point, 2 runs (8 atoms): 8 s (40 k-points) and 15 s (168 k-points) on 4 vCPUs (AMD EPYC).", "Our DFT code, r²SCAN single point with band energies (8 atoms, 100 k-points, bands at 121 k-points): 8 s on 16 vCPUs (AMD EPYC).", "Our DFT code, r²SCAN single point with band energies, 4 runs (8 atoms): from 10 s (72 k-points, bands at 4 k-points) to 14 s (100 k-points, bands at 10 k-points) on 4 vCPUs, summing to 48 s.", "Our DFT code, HSE06 single point with band energies (8 atoms, 72 k-points, bands at 8 k-points): 3.0 min on 16 vCPUs (AMD EPYC).", "Our DFT code, r²SCAN DFPT Γ-point phonons, permittivity and Born charges with their ground state (8 atoms, 168 k-points, further k-points of its own for the field's response): 1.7 min on 16 vCPUs (AMD EPYC).", "pydefect, finite-size charge corrections, 10 runs: 2 to 4 s each on 4 vCPUs (Intel Xeon), summing to 31 s.", "Its runs, timed or not, include those on the perfect crystal, and any on an element, but not those behind its hull of competing phases."]}}